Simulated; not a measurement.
{"material": "I4/mcm Hf₂Si(101) on Cmcm TiSi₂(021)", "family": "joints between two conductors", "design": {"substrate": "TiSi2 Cmcm", "film": "Hf2Si", "fit": 1}, "method": "One abrupt interface between two stoichiometric slabs in vacuum, at 0 K, with the film strained to the substrate. Indices are on the axes of each space group's standard setting. Each crystal was relaxed beforehand in r²SCAN+rVV10 in VASP. The learned potential PET-MAD ranked its faces and endings, and with D3 chose the arrangement, and but for magnetic metals and some other magnets set the film's thinning and inner displacements and each slab's far face, which DFT holds as they are. r²SCAN+rVV10 in our DFT code (PAW, 480 eV, dipole correction) relaxed up to 6 Å on each side of the interface, and the same atoms of each slab alone, for up to three pairs of endings. The values are those of the pair with the highest work of separation less the cost of its two cuts, which is the potential's less what the bare slabs gain in DFT.", "check_against_measurements": {"summary": "The works were compared with published values for 30 pairs. The 6 pairs of solid elements, whose values rest on estimated surface energies, were 0.27 J/m² off (root mean square), but the 24 of a metal on a carbide, nitride or boride, mostly measured as liquid drops and then raised by 28% (the median by which the solid metals' calculated surface energies exceed their liquids' measured surface tensions), were 1.3 J/m² too high on average, and their differences hardly beat predicting none (1.15 against 1.26 J/m²). The work functions of 41 faces, nearly all of elements, were 0.31 eV off, and 0.11 eV too low on average. Works between other compounds, and the distance, are unchecked. About a fifth of the library was added after this comparison: most of its magnets, ordered alloys and semimetals, every crystal of over 24 atoms, and those with Pr, Nd or a noble gas.", "properties": {"work of separation": {"bar": "missed, with an error in a change of 1.18 J/m², against a bar of 0.45 and 1.44 for predicting no change", "least_change_taken_as_resolved": "1.45 J/m²"}, "contact potential": {"bar": "missed, with an error in a change of 0.41 eV, against a bar of 0.30 and 0.82 for predicting no change", "least_change_taken_as_resolved": "0.45 eV"}}}, "warnings": ["Nothing tests how far the two crystals would react in time, or whether this interface could be grown. Other faces, endings or oxygen contents can give very different values."], "caution": "Some of these results are doubtful; see the notes after them.", "substrate": {"formula": "TiSi2", "space_group": "Cmcm", "lattice_lengths_A": [3.522, 13.501, 3.563], "face": "(021)", "cells_in_the_ending": 1, "outer_planes_before_relaxing": "Si, Si at 0.4 Å, Ti₂ at 1.2 Å, Si at 1.9 Å", "on_the_relaxed_bare_face": "each element's outermost atom lies at a depth of 0.0 Å for Si and 1.0 Å for Ti", "bare_work_function_eV": 4.91}, "film": {"formula": "Hf2Si", "space_group": "I4/mcm", "lattice_lengths_A": [6.538, 6.538, 5.157], "face": "(101)", "cells_in_the_ending": 1, "outer_planes_before_relaxing": "Hf, Si at 0.4 Å, Hf at 0.8 Å, Hf at 2.0 Å", "on_the_relaxed_bare_face": "each element's outermost atom lies at a depth of 0.0 Å for Hf and 0.2 Å for Si", "note": "The lattice lengths are the unstrained crystal's, and the bare levels the strained film's.", "bare_work_function_eV": 3.51}, "fit": "6 cells of Hf₂Si(101) on 6 of TiSi₂(021), with [1-1-1] along [100], in 161.3 Å² and 252 atoms; the film is strained by +0.3% and −1.5% in the plane and +0.4% along its normal", "values": {"work_of_separation_J_per_m2": 3.2, "shortest_distance_across_A": 2.35, "contact_potential_eV": -1.4}, "standard_errors": {}, "definitions": {"work_of_separation_J_per_m2": "The energy to part the interface into two relaxed slabs, with the film still strained.", "shortest_distance_across_A": "The shortest distance between an atom of the substrate and one of the film.", "contact_potential_eV": "The film's work function less the substrate's, on the bare faces that join."}, "search": ["the learned potential PET-MAD, with D3's dispersion, relaxed 32 placings, and has a work of separation of 3.54 J/m² for this one", "TiSi₂ ends, before relaxing and in one cell of its face, in Si, Si at 0.4 Å, Ti₂ at 1.2 Å, Si at 1.9 Å", "Hf₂Si ends, before relaxing and in one cell of its face, in Hf, Si at 0.4 Å, Hf at 0.8 Å, Hf at 2.0 Å"], "other_endings": [], "bonding": "shortest distance across 2.35 Å (Si–Si, the film's atom first); contacts within 1.17 times their covalent radii and 0.7 Å of both atoms' shortest: Si–Si 3.7 per nm² at 2.35–2.53 Å, Hf–Si 23.6 per nm² at 2.48–3.26 Å, Hf–Ti 4.3 per nm² at 2.74–3.30 Å, Si–Ti 2.5 per nm² at 2.82–3.14 Å", "structure": {"cell_A": [[-10.567, 0.0, 0.0], [3.522, -15.267, 0.0], [0.0, 0.0, 38.4]], "symbols": "Si Si Ti Ti Si Si Si Si Ti Ti Si Si Si Si Ti Ti Si Si Si Si Ti Ti Si Si Si Si Ti Ti Si Si Si Si Ti Ti Si Si Si Si Ti Ti Si Si Si Si Ti Ti Si Si Si Si Ti Ti Si Si Si Si Ti Ti Si Si Si Si Ti Ti Si Si Si Si Ti Ti Si Si Si Si Ti Ti Si Si Si Si Ti Ti Si Si Si Si Ti Ti Si Si Si Si Ti Ti Si Si Si Si Ti Ti Si Si Si Si Ti Ti Si Si Si Si Ti Ti Si Si Si Si Ti Ti Si Si Si Si Ti Ti Si Si Si Si Ti Ti Si Si Si Si Ti Ti Si Si Si Si Ti Ti Si Si Hf Si Hf Hf Si Hf Hf Si Hf Hf Si Hf Hf Si Hf Hf Si Hf Hf Si Hf Hf Si Hf Hf Si Hf Hf Si Hf Hf Si Hf Hf Si Hf Hf Si Hf Hf Si Hf Hf Si Hf Hf Si Hf Hf Si Hf Hf Si Hf Hf Si Hf Hf Si Hf Hf Si Hf Hf Si Hf Hf Si Hf Hf Si Hf Hf Si Hf Hf Si Hf Hf Si Hf Hf Si Hf Hf Si Hf Hf Si Hf Hf Si Hf Hf Si Hf Hf Si Hf Hf Si Hf Hf Si Hf Hf Si Hf", "substrate_atoms": 144, "positions_from_the_learned_potential_A": [[-0.0, -12.61, 7.32], [-0.0, -9.11, 7.67], [-1.76, -14.23, 8.37], [-1.76, -10.99, 8.59], [-1.76, -8.4, 9.19], [-0.0, -12.82, 9.62], [-0.0, -10.59, 10.42], [-1.76, -15.16, 10.82], [-1.76, -12.6, 11.49], [-1.76, -9.29, 11.76], [0.0, -14.36, 12.38], [-0.0, -11.24, 12.74], [0.0, -9.02, 13.58], [-1.75, -13.52, 13.98], [-1.77, -10.97, 14.6], [-1.79, -7.67, 14.88], [0.01, -12.71, 15.57], [-0.03, -9.6, 15.87], [-1.69, -15.06, 16.86], [-1.78, -11.93, 17.2], [-1.76, -9.36, 17.67], [-0.01, -13.61, 18.09], [0.04, -10.94, 18.65], [-0.15, -7.76, 18.87], [-1.76, -4.98, 7.32], [-1.76, -1.48, 7.67], [-3.52, -6.59, 8.37], [-3.52, -3.35, 8.59], [-3.52, -0.77, 9.19], [-1.76, -5.19, 9.62], [-1.76, -2.96, 10.42], [-3.52, -7.52, 10.82], [-3.52, -4.97, 11.49], [-3.52, -1.66, 11.76], [-1.76, -6.73, 12.38], [-1.76, -3.61, 12.74], [-1.76, -1.38, 13.58], [-3.51, -5.92, 13.96], [-3.51, -3.34, 14.54], [-3.54, -0.03, 14.84], [-1.7, -5.13, 15.52], [-1.8, -1.98, 15.84], [-3.57, -7.62, 17.12], [-3.43, -4.33, 16.96], [-3.5, -1.68, 17.65], [-1.8, -6.01, 18.02], [-1.9, -3.37, 18.6], [-1.81, -0.1, 18.86], [-7.05, -12.61, 7.32], [-7.04, -9.11, 7.67], [1.76, -14.23, 8.37], [1.76, -10.99, 8.59], [1.76, -8.4, 9.19], [-7.05, -12.82, 9.62], [-7.05, -10.59, 10.42], [1.76, -15.16, 10.82], [1.76, -12.6, 11.49], [1.76, -9.29, 11.76], [-7.04, -14.36, 12.38], [-7.04, -11.24, 12.74], [-7.04, -9.02, 13.58], [1.76, -13.52, 13.97], [1.76, -10.96, 14.6], [1.76, -7.67, 14.82], [-7.03, -12.72, 15.55], [-7.02, -9.67, 15.89], [1.73, -14.96, 16.62], [1.8, -11.86, 17.13], [1.75, -9.23, 17.57], [-7.0, -13.71, 17.94], [-7.84, -11.17, 19.53], [-6.99, -7.84, 18.92], [-8.81, -4.98, 7.32], [-8.81, -1.48, 7.67], [-0.0, -6.59, 8.37], [-0.0, -3.35, 8.59], [0.0, -0.77, 9.19], [-8.81, -5.19, 9.62], [-8.81, -2.96, 10.42], [0.0, -7.52, 10.82], [-0.0, -4.97, 11.49], [-0.0, -1.66, 11.76], [-8.81, -6.73, 12.38], [-8.81, -3.61, 12.74], [-8.81, -1.38, 13.58], [-0.01, -5.91, 13.93], [0.01, -3.36, 14.62], [-10.55, -0.04, 14.85], [-8.87, -5.15, 15.54], [-8.77, -2.02, 15.89], [0.01, -7.31, 16.64], [0.04, -4.28, 17.23], [-0.1, -1.72, 17.56], [-8.76, -5.99, 18.2], [-8.49, -3.15, 18.62], [-10.23, -0.87, 19.84], [-3.52, -12.61, 7.32], [-3.52, -9.11, 7.67], [-5.28, -14.23, 8.37], [-5.28, -10.99, 8.59], [-5.28, -8.4, 9.19], [-3.52, -12.82, 9.62], [-3.52, -10.59, 10.42], [-5.28, -15.16, 10.82], [-5.28, -12.6, 11.49], [-5.28, -9.29, 11.76], [-3.52, -14.36, 12.38], [-3.52, -11.24, 12.74], [-3.52, -9.02, 13.58], [-5.27, -13.54, 13.96], [-5.28, -10.97, 14.57], [-5.26, -7.68, 14.89], [-3.53, -12.74, 15.56], [-3.55, -9.63, 15.9], [-5.3, -15.18, 16.85], [-5.24, -11.94, 17.14], [-5.34, -9.47, 17.74], [-3.59, -13.77, 17.93], [-3.41, -11.15, 18.86], [-3.75, -5.95, 19.88], [-5.29, -4.98, 7.32], [-5.28, -1.48, 7.67], [-7.05, -6.59, 8.37], [-7.05, -3.35, 8.59], [-7.04, -0.77, 9.19], [-5.28, -5.19, 9.62], [-5.29, -2.96, 10.42], [-7.04, -7.52, 10.82], [-7.05, -4.97, 11.49], [-7.05, -1.66, 11.76], [-5.28, -6.73, 12.38], [-5.28, -3.61, 12.74], [-5.28, -1.38, 13.58], [-7.05, -5.92, 13.94], [-7.06, -3.36, 14.56], [-7.04, -0.04, 14.87], [-5.28, -5.11, 15.45], [-5.23, -1.95, 15.82], [-7.08, -7.37, 16.65], [-7.14, -4.31, 16.99], [-6.9, -1.63, 17.58], [-5.32, -6.01, 17.9], [-5.28, -3.47, 18.03], [-5.1, -0.73, 19.54], [-0.6, -0.08, 31.08], [-7.37, -4.5, 30.95], [-8.63, -2.12, 30.38], [-0.64, -2.71, 29.23], [-2.0, -0.35, 28.79], [-8.75, -4.67, 28.45], [-8.67, -2.09, 27.15], [-0.74, -1.33, 26.79], [-0.92, -4.05, 26.38], [-8.73, -4.67, 25.11], [0.49, -2.32, 24.76], [-2.14, -1.54, 24.4], [-0.91, -4.07, 23.09], [-8.84, -3.29, 22.64], [-10.17, -0.89, 22.43], [-2.19, -1.66, 20.95], [-7.61, -4.34, 20.65], [0.25, -3.65, 20.3], [1.75, -10.26, 31.08], [-5.03, -14.68, 30.95], [-6.28, -12.3, 30.38], [1.71, -12.89, 29.23], [0.35, -10.52, 28.79], [-6.4, -14.85, 28.45], [-6.33, -12.27, 27.15], [1.6, -11.51, 26.79], [1.43, -14.23, 26.38], [-6.37, -14.84, 25.16], [2.85, -12.47, 24.76], [0.2, -11.72, 24.39], [1.43, -14.24, 23.16], [-6.44, -13.43, 22.77], [-7.77, -11.06, 22.37], [0.24, -11.78, 21.17], [-5.17, -14.4, 20.48], [2.64, -13.68, 20.59], [0.57, -5.17, 31.08], [-6.2, -9.59, 30.95], [-7.45, -7.21, 30.38], [0.54, -7.8, 29.23], [-0.83, -5.44, 28.79], [-7.58, -9.76, 28.45], [-7.5, -7.18, 27.15], [0.43, -6.42, 26.79], [0.25, -9.14, 26.38], [-7.54, -9.75, 25.15], [1.66, -7.4, 24.73], [-0.98, -6.66, 24.35], [0.24, -9.15, 23.05], [-7.63, -8.35, 22.74], [-9.02, -6.02, 22.33], [-1.03, -6.71, 21.06], [-6.29, -9.38, 20.65], [1.58, -8.77, 20.44], [-5.88, -0.08, 31.08], [-2.09, -4.5, 30.95], [-3.34, -2.12, 30.38], [-5.92, -2.71, 29.23], [-7.28, -0.35, 28.79], [-3.47, -4.67, 28.45], [-3.39, -2.09, 27.15], [-6.03, -1.33, 26.79], [-6.21, -4.05, 26.38], [-3.44, -4.66, 25.18], [-4.8, -2.3, 24.75], [-7.44, -1.54, 24.35], [-6.22, -4.04, 23.09], [-3.54, -3.26, 22.78], [-4.92, -0.91, 22.37], [-7.48, -1.56, 20.82], [-2.3, -4.35, 20.77], [-4.92, -3.44, 20.48], [-3.54, -10.26, 31.08], [0.26, -14.68, 30.95], [-0.99, -12.3, 30.38], [-3.57, -12.89, 29.23], [-4.93, -10.52, 28.79], [-1.12, -14.85, 28.45], [-1.04, -12.27, 27.15], [-3.68, -11.51, 26.79], [-3.86, -14.23, 26.38], [-1.1, -14.85, 25.14], [-2.46, -12.49, 24.73], [-5.07, -11.7, 24.37], [-3.86, -14.23, 23.05], [-1.21, -13.47, 22.75], [-2.61, -11.12, 22.3], [-5.19, -11.78, 20.78], [0.05, -14.45, 20.73], [-2.53, -13.55, 20.43], [-4.71, -5.17, 31.08], [-0.92, -9.59, 30.95], [-2.17, -7.21, 30.38], [-4.75, -7.8, 29.23], [-6.11, -5.44, 28.79], [-2.3, -9.76, 28.45], [-2.22, -7.18, 27.15], [-4.85, -6.42, 26.79], [-5.03, -9.14, 26.38], [-2.27, -9.77, 25.1], [-3.62, -7.43, 24.78], [-6.25, -6.63, 24.38], [-5.01, -9.13, 23.04], [-2.41, -8.42, 22.63], [-3.73, -5.99, 22.52], [-6.22, -6.61, 21.08], [-1.15, -9.54, 20.54], [-3.69, -8.61, 20.08]], "relaxed_positions_A": [[-0.0, -12.61, 7.32], [-0.0, -9.11, 7.67], [-1.76, -14.23, 8.37], [-1.76, -10.99, 8.59], [-1.76, -8.4, 9.19], [-0.0, -12.82, 9.62], [-0.0, -10.59, 10.42], [-1.76, -15.16, 10.82], [-1.76, -12.6, 11.49], [-1.76, -9.29, 11.76], [0.0, -14.36, 12.38], [0.0, -11.24, 12.74], [0.0, -9.02, 13.58], [-1.76, -13.51, 14.01], [-1.77, -10.93, 14.62], [-1.79, -7.66, 14.9], [0.01, -12.68, 15.61], [-0.04, -9.56, 15.89], [-1.68, -15.0, 16.97], [-1.78, -11.86, 17.28], [-1.73, -9.27, 17.77], [0.06, -13.54, 18.14], [0.06, -10.92, 18.72], [-0.03, -7.64, 18.89], [-1.76, -4.98, 7.32], [-1.76, -1.48, 7.67], [-3.52, -6.59, 8.37], [-3.52, -3.35, 8.59], [-3.52, -0.77, 9.19], [-1.76, -5.19, 9.62], [-1.76, -2.96, 10.42], [-3.52, -7.52, 10.82], [-3.52, -4.97, 11.49], [-3.52, -1.66, 11.76], [-1.76, -6.73, 12.38], [-1.76, -3.61, 12.74], [-1.76, -1.38, 13.58], [-3.51, -5.91, 13.98], [-3.52, -3.31, 14.58], [-3.54, -0.01, 14.88], [-1.72, -5.1, 15.56], [-1.79, -1.92, 15.86], [-3.55, -7.57, 17.13], [-3.44, -4.29, 17.03], [-3.51, -1.65, 17.68], [-1.78, -5.98, 18.06], [-1.9, -3.35, 18.66], [-1.82, -0.1, 18.9], [-7.05, -12.61, 7.32], [-7.04, -9.11, 7.67], [1.76, -14.23, 8.37], [1.76, -10.99, 8.59], [1.76, -8.4, 9.19], [-7.05, -12.82, 9.62], [-7.05, -10.59, 10.42], [1.76, -15.16, 10.82], [1.76, -12.6, 11.49], [1.76, -9.29, 11.76], [-7.04, -14.36, 12.38], [-7.04, -11.24, 12.74], [-7.04, -9.02, 13.58], [1.76, -13.51, 13.98], [1.76, -10.93, 14.6], [1.76, -7.66, 14.85], [-7.03, -12.68, 15.58], [-7.02, -9.65, 15.92], [1.74, -14.92, 16.66], [1.81, -11.8, 17.16], [1.74, -9.21, 17.62], [-7.03, -13.65, 17.98], [-7.9, -11.25, 19.62], [-7.06, -7.85, 18.99], [-8.81, -4.98, 7.32], [-8.81, -1.48, 7.67], [-0.0, -6.59, 8.37], [-0.0, -3.35, 8.59], [0.0, -0.77, 9.19], [-8.81, -5.19, 9.62], [-8.81, -2.96, 10.42], [0.0, -7.52, 10.82], [-0.0, -4.97, 11.49], [-0.0, -1.66, 11.76], [-8.81, -6.73, 12.38], [-8.81, -3.61, 12.74], [-8.81, -1.38, 13.58], [-0.01, -5.91, 13.95], [0.0, -3.32, 14.64], [-10.55, -0.02, 14.87], [-8.85, -5.11, 15.55], [-8.77, -1.97, 15.91], [0.01, -7.28, 16.66], [0.04, -4.23, 17.29], [-0.08, -1.69, 17.63], [-8.73, -5.95, 18.18], [-8.48, -3.14, 18.68], [-10.28, -0.92, 19.93], [-3.52, -12.61, 7.32], [-3.52, -9.11, 7.67], [-5.28, -14.23, 8.37], [-5.28, -10.99, 8.59], [-5.28, -8.4, 9.19], [-3.52, -12.82, 9.62], [-3.52, -10.59, 10.42], [-5.28, -15.16, 10.82], [-5.28, -12.6, 11.49], [-5.28, -9.29, 11.76], [-3.52, -14.36, 12.38], [-3.52, -11.24, 12.74], [-3.52, -9.02, 13.58], [-5.27, -13.53, 13.99], [-5.27, -10.94, 14.58], [-5.26, -7.67, 14.92], [-3.53, -12.68, 15.58], [-3.52, -9.59, 15.93], [-5.31, -15.14, 16.89], [-5.26, -11.87, 17.19], [-5.32, -9.39, 17.78], [-3.6, -13.66, 17.94], [-3.39, -11.13, 18.97], [-3.76, -6.0, 19.93], [-5.29, -4.98, 7.32], [-5.28, -1.48, 7.67], [-7.05, -6.59, 8.37], [-7.05, -3.35, 8.59], [-7.04, -0.77, 9.19], [-5.28, -5.19, 9.62], [-5.29, -2.96, 10.42], [-7.04, -7.52, 10.82], [-7.05, -4.97, 11.49], [-7.05, -1.66, 11.76], [-5.28, -6.73, 12.38], [-5.28, -3.61, 12.74], [-5.28, -1.38, 13.58], [-7.05, -5.9, 13.97], [-7.05, -3.31, 14.59], [-7.04, -0.02, 14.91], [-5.27, -5.09, 15.49], [-5.25, -1.87, 15.86], [-7.07, -7.39, 16.72], [-7.14, -4.26, 17.03], [-6.9, -1.55, 17.71], [-5.34, -5.98, 17.96], [-5.29, -3.42, 18.1], [-5.04, -0.88, 19.7], [-0.65, -0.12, 31.16], [-7.43, -4.55, 31.03], [-8.68, -2.17, 30.46], [-0.69, -2.76, 29.31], [-2.05, -0.39, 28.87], [-8.8, -4.72, 28.53], [-8.72, -2.14, 27.23], [-0.79, -1.37, 26.87], [-0.97, -4.1, 26.46], [-8.78, -4.73, 25.17], [0.46, -2.38, 24.83], [-2.17, -1.6, 24.46], [-0.93, -4.13, 23.16], [-8.87, -3.35, 22.73], [-10.2, -0.96, 22.52], [-2.23, -1.69, 21.0], [-7.65, -4.43, 20.7], [0.25, -3.66, 20.36], [1.7, -10.3, 31.16], [-5.08, -14.72, 31.03], [-6.33, -12.35, 30.46], [1.66, -12.94, 29.31], [0.3, -10.57, 28.87], [-6.46, -14.89, 28.53], [-6.38, -12.31, 27.23], [1.55, -11.55, 26.87], [1.38, -14.28, 26.46], [-6.42, -14.91, 25.22], [2.82, -12.53, 24.84], [0.16, -11.78, 24.46], [1.4, -14.28, 23.24], [-6.48, -13.49, 22.83], [-7.81, -11.12, 22.46], [0.2, -11.84, 21.22], [-5.2, -14.46, 20.55], [2.62, -13.73, 20.65], [0.52, -5.21, 31.16], [-6.25, -9.63, 31.03], [-7.5, -7.26, 30.46], [0.48, -7.85, 29.31], [-0.88, -5.48, 28.87], [-7.63, -9.8, 28.53], [-7.55, -7.23, 27.23], [0.38, -6.46, 26.87], [0.2, -9.19, 26.46], [-7.59, -9.81, 25.2], [1.63, -7.46, 24.81], [-1.02, -6.71, 24.43], [0.21, -9.21, 23.14], [-7.68, -8.41, 22.81], [-9.06, -6.09, 22.4], [-1.09, -6.83, 21.08], [-6.32, -9.45, 20.71], [1.52, -8.85, 20.5], [-5.94, -0.12, 31.16], [-2.14, -4.55, 31.03], [-3.39, -2.17, 30.46], [-5.97, -2.76, 29.31], [-7.33, -0.39, 28.87], [-3.52, -4.72, 28.53], [-3.44, -2.14, 27.23], [-6.08, -1.37, 26.87], [-6.26, -4.1, 26.46], [-3.48, -4.73, 25.22], [-4.83, -2.36, 24.84], [-7.47, -1.6, 24.43], [-6.24, -4.1, 23.15], [-3.56, -3.31, 22.84], [-4.95, -0.97, 22.45], [-7.49, -1.63, 20.95], [-2.28, -4.41, 20.82], [-4.94, -3.51, 20.55], [-3.59, -10.3, 31.16], [0.21, -14.72, 31.03], [-1.04, -12.35, 30.46], [-3.62, -12.94, 29.31], [-4.99, -10.57, 28.87], [-1.17, -14.89, 28.53], [-1.09, -12.31, 27.23], [-3.73, -11.55, 26.87], [-3.91, -14.28, 26.46], [-1.15, -14.91, 25.2], [-2.49, -12.55, 24.81], [-5.11, -11.76, 24.45], [-3.88, -14.28, 23.11], [-1.24, -13.52, 22.81], [-2.65, -11.2, 22.37], [-5.21, -11.84, 20.85], [0.03, -14.48, 20.79], [-2.56, -13.68, 20.47], [-4.76, -5.21, 31.16], [-0.97, -9.63, 31.03], [-2.22, -7.26, 30.46], [-4.8, -7.85, 29.31], [-6.16, -5.48, 28.87], [-2.35, -9.8, 28.53], [-2.27, -7.23, 27.23], [-4.9, -6.46, 26.87], [-5.08, -9.19, 26.46], [-2.32, -9.83, 25.18], [-3.66, -7.49, 24.85], [-6.28, -6.7, 24.45], [-5.05, -9.19, 23.13], [-2.44, -8.49, 22.74], [-3.75, -6.06, 22.58], [-6.24, -6.68, 21.16], [-1.19, -9.61, 20.65], [-3.71, -8.64, 20.21]], "largest_force_eV_per_A": 0.042}, "notes_on_the_results": {"warnings": ["The joined cell has rearranged, moving an atom of Si in TiSi₂ by 2.1 Å, and another search could end elsewhere."]}, "run_times": ["structure search with the learned potential PET-MAD and D3 (252 atoms): 423 s on 16 vCPUs (Intel Xeon).", "r²SCAN+rVV10 relaxation of a slab in our DFT code, 3 runs (108 to 252 atoms): 107 to 1,246 s each on 16 vCPUs (AMD EPYC, Intel Xeon).", "r²SCAN+rVV10 single point of a slab in our DFT code (252 atoms): 516 s on 60 vCPUs (Intel Xeon).", "r²SCAN+rVV10 single point of a slab in our DFT code, 2 runs (108 to 144 atoms): 52 to 163 s each on 16 vCPUs (AMD EPYC, Intel Xeon)."]}